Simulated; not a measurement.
{"formula": "ZnNiCr4O8", "space_group": "Cm", "property": "magnetic ground state among collinear orders", "method": {"name": "r²SCAN+U (U = 2.4 eV on Ni and 1 eV on Cr)", "program": "dft", "known_error": "On oxides and halides with a U in our tests, it told rightly whether a magnet has a net moment or is an antiferromagnet in 158 of 184, missed measured ordered moments by 0.3 μB on average, and gave an order to 10 of 11 that really have none. Its competing phases and elements may have used any of our builds. Put on one zero, their energies agreed within 0.13 meV per atom in nine of ten, but about one magnetic run in fifty ended in another state."}, "notes": ["The moments are spins alone, and a site's is that within a sphere whose radius is about 0.4 of its atom's shortest bond.", "A label such as Cr1 counts that element's sites, in the structure's order.", "In our tests on oxides, the gap in r²SCAN with a U missed measured ones by 0.5 eV on average, and was about as often too wide as too narrow.", "With a U, an order of the d orbitals can distort a crystal far more than it really does."], "caution": "Some of these results are doubtful; see the notes after them.", "structure": {"cell": {"a": 10.109, "b": 5.887, "c": 5.904, "beta": 124.57}, "sites": [["Zn", "2a", 0, 0, 0], ["Ni", "2a", 0.2515, 0, 0.7594], ["Cr", "2a", 0.6249, 0, 0.3791], ["Cr", "2a", 0.6251, 0, 0.8763], ["Cr", "4b", 0.3739, 0.2506, 0.3767], ["O", "2a", 0.3844, 0, 0.6124], ["O", "2a", 0.3877, 0, 0.1665], ["O", "2a", 0.8634, 0, 0.1376], ["O", "2a", 0.8638, 0, 0.5939], ["O", "4b", 0.1123, 0.2701, 0.6133], ["O", "4b", 0.1343, 0.274, 0.1357]], "relaxed_in": "r²SCAN+U (U = 2.4 eV on Ni and 1 eV on Cr)", "starting_structure": "a calculated one from the Materials Project"}, "values": {"magnetic_order": "antiferromagnetic", "kind_of_order_is_decided_in_this_method": false, "net_moment_μB_per_formula_unit": 0.0, "site_moments_μB": {"Ni": [1.66, -1.66], "Cr1": [2.41, -2.41], "Cr3": [2.43, -2.43], "Cr2": [2.43, -2.43], "O1": [0.04, -0.04], "O5": [0.04, -0.04]}, "list_of_orders": [{"order": "spins opposed in half of the Cr–Cr pairs at 2.95 Å and 5/6 of the Cr–Ni pairs at 3.45 Å", "energy_meV_per_magnetic_atom": -32}, {"order": "the ground state's order (spins opposed in 7/12 of the Cr–Cr pairs at 2.95 Å and 2/3 of the Cr–Ni pairs at 3.45 Å)", "energy_meV_per_magnetic_atom": -31}, {"order": "spins opposed in 1/4 of the Cr–Cr pairs at 2.95 Å and half of the Cr–Ni pairs at 3.45 Å", "energy_meV_per_magnetic_atom": -30}, {"order": "Cr opposed to Ni (spins opposed in none of the Cr–Cr pairs at 2.95 Å and all of the Cr–Ni pairs at 3.45 Å)", "energy_meV_per_magnetic_atom": -26}, {"order": "parallel spins", "energy_meV_per_magnetic_atom": 0}]}, "ground_state": {"method": "r²SCAN+U", "program": "dft", "energy_above_hull_meV_per_atom": 12}, "notes_on_the_results": {"notes": ["By their coarse meshes of k-points, the list's energies can be several meV off.", "The crystal's relaxation began in space group F-43m with 14 atoms in the primitive cell, and didn't keep that symmetry.", "The magnetic order is undecided, since the lowest states are too close to rank with confidence. One of them has a net moment of 2.0 μB per formula unit, and the values are for another. Spins are opposed in all of the Cr1–Cr3 pairs at 2.92 Å and in all of the Cr1–Cr2 pairs at 2.93 Å.", "This is the lowest state found from 15 collinear starts. The list's distances and energies, per Ni or Cr atom, are from rougher runs with fewer k-points, on the structure relaxed from parallel spins. With the two compared states relaxed and with the full k-points, this state lies 38 meV per Ni or Cr atom below parallel spins. The order that is lowest in the list ends 2.0 meV per Ni or Cr atom above this one. The list leaves out further states, from −29 up.", "This order drops a symmetry axis through the Ni ions, whose partly filled d level can then take a filling of its orbitals that parallel spins may have missed. So its difference from parallel spins may not be a coupling of the spins, and the order is in doubt.", "The electrons with a U may settle in several states, and this is the lowest that a search found in this cell. The orbitals with a U have less symmetry than the starting structure, and the atoms were free to follow. A run that starts from free atoms' orbitals, with high parallel spins, ends instead in a metal. That lies 85 meV per atom above the lowest state that a search of the orbitals finds, with both on a starting guess that a learned potential had relaxed and DFT hadn't."]}}